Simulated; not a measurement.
{"material": "amorphous SiO₂/largely crystalline HfO₂ with an oxide layer of 75% Ta and 25% Y", "family": "dipole layers between amorphous silica and largely crystalline hafnia", "design": {"dopant": "Ta", "codopant": "Y", "share": 25}, "added_cations_1e14_per_cm2": {"Ta": 5.44, "Y": 1.81}, "method": "Learned potentials made this structure. NEP89 quenched the two films, and PET-MAD relaxed them, and then, with every mass set to 25 u, melted the middle of the stack at 5000 K, held it at 3200 K for 4.5 ps, cooled it to 1400 K in 9 ps and then to 100 K, and relaxed it. r²SCAN at 500 eV (PAW, Γ point, dipole correction) then relaxed it for up to 12 steps, towards 0.12 eV/Å. Atoms tagged 0 stayed where the potentials put them, and those tagged 2 moved as one body. The undoped stacks' and crystalline oxides' values were calculated beforehand in the DFT code, with the same PAW files. A threshold shift is the vacuum step of a blank, which is the same stack with a layer of HfO₂, less this stack's.", "check_against_measurements": "This method missed its check: for six elements, differences between mean shifts were 0.32 V off, where 0.25 was allowed and predicting no change gives 0.44. That supports a large change's direction, and not its size. The other quantities are unchecked. Measured with Y alone, in other stacks: −0.14 V for 0.1 nm of its oxide, and −0.22 V for 0.7 nm (Zheng et al., IEEE Transactions on Electron Devices, 2022).", "limits": "There is no silicon channel, gate metal or fixed charge, and the layer was put at the interface by hand. The potentials have no explicit long-range electrostatics. PET-MAD's energies favour large dipoles more than r²SCAN's do, so it probably exaggerates differences between layers. The slab's free faces can set its gap. The melt's height is fixed by an assumed volume for each oxide, which the added thickness mostly repeats.", "note": "This is one small glass. Its step scatters from glass to glass by 0.6 to 1.2 V, depending on the layer, so only the mean of many is a prediction. A state's shares are as the DFT code divides it among the atoms, and another division would give other shares.", "zero_of_the_shifts": "The blank only adds HfO₂ to HfO₂, which should shift nothing, yet its vacuum step lies 0.26 ± 0.05 V from that of the stack with no layer, for an unknown cause. So the zero of these shifts is unsure by about that much, and those from the blank were mostly more negative than the measured ones. This layer's mean shift is negative from the blank and positive from the stack with no layer, so the calculation doesn't show which way it moves a threshold.", "threshold_shift_of_all_cells_V": {"mean": -0.207, "standard_error": 0.069, "cells": 126, "mean_from_the_stack_with_no_layer": 0.056}, "r2SCAN": {"vacuum_step_hafnia_less_silica_eV": -0.419, "slab_gap_eV": 3.694, "highest_filled_state_shares": {"Si": 0.05, "O": 0.95, "Hf": 0.0, "Ta": 0.0, "Y": 0.0}, "lowest_empty_state_shares": {"Si": 0.01, "O": 0.37, "Hf": 0.1, "Ta": 0.53, "Y": 0.0}, "threshold_shift_V": 0.023, "largest_force_left_eV_per_angstrom": 0.119, "dopants": {"Ta": {"effective_coordination_number": 4.8, "oxygen_bond_angstrom": 1.926, "share_of_its_oxygens_on_Si": 0.21, "share_of_its_oxygens_on_Hf": 0.69}, "Y": {"effective_coordination_number": 4.99, "oxygen_bond_angstrom": 2.296, "share_of_its_oxygens_on_Si": 0.38, "share_of_its_oxygens_on_Hf": 0.38}}, "Si_O_Si_bridges": 43, "oxygens_on_one_Si": 11, "O_O_bonds": 0}, "structure_from_the_learned_potentials": {"cell_angstrom": [10.5, 10.5, 31.0], "elements": "Si O O Si Si Si Si O O Si Si O Si O O O O O O Si O O Si O O O O Si O Si O Si O O O O O O Si O O O Si O Si O Si Si O Si O Si Si O O Si O O O O O O O Si O Si O O O O O O O O O O Hf O O O O O O Hf Hf O Hf Hf Hf Hf O Hf O O Hf Hf Hf O O O O O O Hf Hf O O O O O O O Hf O O Hf O O O O O Hf O Hf O O O O O O O Hf O Hf O Hf Hf O O O Hf O Hf Hf Ta O Ta O O Ta O Ta Ta O O O O Ta O Y O O O O O Y O O O O", "tags": "11100111110010101000110110011010100010101011100001110010100110110111010111121121121111111211121121112122112111212211122121112212122112112111221111111111111111111111111111", "positions_angstrom": [[10.135, 1.573, 13.719], [4.251, 4.632, 10.753], [2.868, 6.77, 11.808], [3.596, 3.694, 6.838], [5.059, 10.08, 8.658], [7.708, 3.288, 12.756], [3.7, 5.082, 14.894], [0.065, 0.259, 12.867], [0.519, 2.882, 14.079], [1.618, 7.773, 12.291], [6.963, 6.134, 8.426], [6.933, 4.547, 8.716], [0.74, 0.136, 11.364], [4.485, 0.013, 5.448], [8.578, 6.801, 11.466], [4.47, 0.942, 7.962], [2.413, 0.219, 11.83], [0.477, 1.61, 8.105], [4.698, 9.013, 7.51], [1.615, 8.083, 7.297], [3.906, 4.751, 13.319], [10.282, 6.153, 9.554], [4.222, 6.594, 6.791], [10.066, 4.397, 11.36], [7.617, 3.562, 11.156], [10.227, 4.294, 7.447], [6.672, 10.283, 8.825], [5.843, 9.778, 12.598], [0.674, 1.939, 11.184], [5.058, 1.201, 6.445], [8.764, 2.133, 13.065], [3.952, 9.093, 6.046], [10.267, 0.018, 9.988], [4.401, 7.62, 5.51], [2.312, 8.982, 6.088], [0.42, 6.954, 7.225], [1.977, 8.396, 13.756], [8.428, 6.353, 7.723], [4.312, 3.272, 9.86], [5.656, 6.439, 7.533], [0.989, 8.864, 11.317], [4.059, 3.789, 8.386], [3.731, 0.598, 11.024], [3.393, 2.064, 10.412], [7.163, 3.224, 9.637], [4.502, 2.638, 5.994], [7.608, 0.792, 7.926], [0.862, 3.185, 7.922], [8.03, 2.126, 8.797], [7.036, 7.26, 11.293], [4.728, 9.076, 13.546], [9.936, 6.015, 11.12], [9.959, 5.845, 7.964], [2.048, 3.235, 6.822], [6.403, 7.47, 17.381], [10.395, 0.1, 8.359], [6.697, 7.013, 9.75], [1.39, 3.783, 9.349], [3.802, 5.15, 6.19], [4.145, 9.912, 9.964], [5.056, 0.566, 11.964], [8.996, 0.065, 7.497], [1.935, 4.263, 11.877], [3.266, 5.183, 11.906], [0.916, 9.347, 8.098], [0.899, 3.464, 10.9], [5.738, 2.541, 9.878], [6.218, 6.405, 12.408], [6.688, 1.162, 6.61], [0.408, 6.576, 12.371], [2.917, 7.122, 7.706], [6.657, 8.804, 11.609], [1.314, 0.645, 21.397], [9.15, 7.592, 18.266], [7.48, 9.954, 19.448], [6.843, 0.171, 25.552], [9.265, 0.862, 19.517], [4.234, 1.086, 14.955], [8.773, 5.948, 23.912], [1.519, 3.392, 20.866], [7.462, 6.126, 20.118], [10.037, 3.907, 23.171], [3.758, 10.139, 21.387], [6.694, 0.545, 17.771], [8.287, 4.105, 19.999], [9.09, 2.256, 20.987], [2.356, 0.078, 19.79], [8.386, 8.069, 20.002], [0.235, 2.27, 22.258], [5.371, 5.748, 24.422], [3.244, 1.627, 18.94], [5.736, 2.159, 22.534], [9.966, 3.145, 18.807], [3.684, 9.339, 24.38], [5.649, 9.791, 20.651], [10.43, 5.859, 22.57], [7.71, 7.526, 23.206], [5.481, 4.452, 18.454], [8.161, 4.796, 18.035], [9.626, 9.702, 20.626], [6.756, 4.749, 25.396], [1.307, 6.029, 19.037], [0.476, 7.449, 23.676], [5.603, 9.79, 24.362], [2.732, 7.146, 20.215], [6.776, 8.295, 21.473], [7.517, 2.614, 23.462], [6.41, 5.957, 22.722], [6.358, 3.842, 20.944], [1.364, 7.932, 21.338], [2.095, 2.411, 23.297], [4.869, 7.701, 19.808], [2.848, 0.483, 23.124], [6.169, 7.818, 24.532], [2.019, 3.571, 17.796], [4.836, 2.899, 19.693], [3.843, 4.911, 20.563], [6.489, 0.203, 22.745], [4.729, 4.035, 23.399], [9.253, 7.449, 21.758], [3.617, 6.479, 24.924], [3.033, 3.997, 22.37], [3.886, 7.131, 22.08], [8.322, 6.51, 16.844], [8.652, 9.205, 23.823], [9.996, 0.739, 23.267], [7.486, 2.42, 18.718], [9.008, 2.335, 25.501], [3.553, 6.598, 17.885], [1.944, 5.574, 22.89], [4.564, 1.225, 23.948], [3.222, 9.669, 14.652], [9.856, 0.877, 15.185], [8.285, 0.864, 24.383], [7.702, 7.224, 14.903], [10.38, 9.181, 22.517], [8.41, 3.99, 24.597], [9.949, 5.016, 20.664], [8.848, 0.385, 17.553], [5.094, 9.903, 18.595], [2.567, 7.607, 23.68], [1.562, 9.538, 23.428], [3.231, 2.236, 16.864], [5.598, 6.033, 20.929], [6.116, 1.249, 14.728], [3.585, 8.68, 16.272], [4.706, 8.048, 17.784], [10.094, 5.974, 16.031], [5.211, 2.106, 17.635], [6.729, 3.671, 17.304], [5.889, 1.312, 20.496], [0.146, 0.142, 16.71], [0.944, 4.153, 19.249], [7.042, 4.911, 15.89], [3.971, 3.753, 15.78], [6.336, 2.8, 13.515], [3.964, 2.398, 21.483], [6.662, 5.936, 14.215], [2.548, 8.759, 18.97], [1.531, 6.995, 16.916], [0.464, 8.898, 16.428], [4.941, 6.148, 15.057], [2.196, 5.663, 15.154], [1.969, 0.753, 16.215], [7.152, 2.182, 16.056], [0.23, 4.959, 14.14], [6.272, 10.294, 16.063], [8.129, 4.704, 13.51], [0.622, 0.533, 18.664], [6.925, 0.041, 13.541]]}, "structure_after_r2SCAN": {"cell_angstrom": [10.5, 10.5, 31.0], "elements": "Si O O Si Si Si Si O O Si Si O Si O O O O O O Si O O Si O O O O Si O Si O Si O O O O O O Si O O O Si O Si O Si Si O Si O Si Si O O Si O O O O O O O Si O Si O O O O O O O O O O Hf O O O O O O Hf Hf O Hf Hf Hf Hf O Hf O O Hf Hf Hf O O O O O O Hf Hf O O O O O O O Hf O O Hf O O O O O Hf O Hf O O O O O O O Hf O Hf O Hf Hf O O O Hf O Hf Hf Ta O Ta O O Ta O Ta Ta O O O O Ta O Y O O O O O Y O O O O", "tags": "11100111110010101000110110011010100010101011100001110010100110110111010111121121121111111211121121112122112111212211122121112212122112112111221111111111111111111111111111", "positions_angstrom": [[10.128, 1.433, 13.685], [4.266, 4.588, 10.761], [2.896, 6.696, 11.815], [3.596, 3.694, 6.838], [5.059, 10.08, 8.658], [7.69, 3.192, 12.724], [3.751, 4.943, 14.934], [0.015, 0.146, 12.784], [0.594, 2.679, 14.042], [1.643, 7.715, 12.248], [6.963, 6.134, 8.426], [6.933, 4.547, 8.716], [0.751, 0.071, 11.323], [4.485, 0.013, 5.448], [8.573, 6.737, 11.48], [4.47, 0.942, 7.962], [2.398, 0.188, 11.798], [0.477, 1.61, 8.105], [4.698, 9.013, 7.51], [1.615, 8.083, 7.297], [3.984, 4.67, 13.334], [10.273, 6.114, 9.558], [4.222, 6.594, 6.791], [10.103, 4.36, 11.394], [7.652, 3.52, 11.13], [10.227, 4.294, 7.447], [6.672, 10.283, 8.825], [5.846, 9.692, 12.564], [0.682, 1.9, 11.156], [5.058, 1.201, 6.445], [8.779, 2.076, 13.058], [3.952, 9.093, 6.046], [10.251, -0.018, 9.977], [4.401, 7.62, 5.51], [2.312, 8.982, 6.088], [0.42, 6.954, 7.225], [1.988, 8.327, 13.71], [8.428, 6.353, 7.723], [4.32, 3.245, 9.851], [5.656, 6.439, 7.533], [1.048, 8.799, 11.244], [4.059, 3.789, 8.386], [3.731, 0.572, 11.033], [3.407, 2.04, 10.416], [7.163, 3.219, 9.624], [4.502, 2.638, 5.994], [7.608, 0.792, 7.926], [0.862, 3.185, 7.922], [8.03, 2.126, 8.797], [7.039, 7.213, 11.289], [4.755, 8.99, 13.524], [9.94, 5.976, 11.122], [9.959, 5.845, 7.964], [2.048, 3.235, 6.822], [6.504, 7.123, 17.386], [10.395, 0.1, 8.359], [6.703, 6.996, 9.746], [1.39, 3.783, 9.349], [3.802, 5.15, 6.19], [4.152, 9.9, 9.963], [5.05, 0.511, 11.988], [8.996, 0.065, 7.497], [1.961, 4.196, 11.921], [3.305, 5.119, 11.936], [0.916, 9.347, 8.098], [0.924, 3.422, 10.9], [5.747, 2.522, 9.865], [6.188, 6.369, 12.381], [6.688, 1.162, 6.61], [0.427, 6.54, 12.34], [2.917, 7.122, 7.706], [6.667, 8.761, 11.553], [1.376, 0.09, 21.227], [9.307, 7.087, 18.181], [7.509, 9.41, 19.302], [6.867, -0.43, 25.4], [9.284, 0.245, 19.426], [4.173, 0.973, 14.893], [8.797, 5.347, 23.76], [1.525, 2.818, 20.703], [7.5, 5.579, 19.962], [10.061, 3.306, 23.018], [3.787, 9.588, 21.216], [6.678, 0.166, 17.682], [8.292, 3.56, 19.819], [9.131, 1.678, 20.817], [2.442, -0.36, 19.612], [8.407, 7.509, 19.87], [0.266, 1.674, 22.115], [5.395, 5.147, 24.269], [3.247, 1.234, 18.732], [5.756, 1.591, 22.385], [9.94, 2.669, 18.639], [3.708, 8.738, 24.228], [5.696, 9.251, 20.531], [10.457, 5.265, 22.422], [7.734, 6.925, 23.053], [5.526, 4.12, 18.48], [8.187, 4.352, 17.85], [9.661, 9.107, 20.509], [6.779, 4.148, 25.243], [1.346, 5.522, 18.952], [0.499, 6.848, 23.523], [5.627, 9.189, 24.209], [2.751, 6.634, 20.094], [6.802, 7.716, 21.321], [7.541, 2.013, 23.31], [6.405, 5.387, 22.55], [6.396, 3.296, 20.85], [1.354, 7.3, 21.232], [2.119, 1.81, 23.144], [4.877, 7.22, 19.667], [2.871, -0.118, 22.972], [6.193, 7.217, 24.38], [1.932, 3.156, 17.58], [4.9, 2.428, 19.567], [3.862, 4.346, 20.45], [6.512, -0.398, 22.592], [4.753, 3.434, 23.246], [9.266, 6.853, 21.616], [3.641, 5.878, 24.771], [3.052, 3.4, 22.227], [3.909, 6.581, 21.926], [8.356, 6.123, 16.746], [8.676, 8.604, 23.671], [10.02, 0.138, 23.115], [7.385, 2.039, 18.581], [9.032, 1.734, 25.349], [3.549, 6.192, 17.736], [1.968, 4.973, 22.737], [4.588, 0.624, 23.796], [3.231, 9.5, 14.699], [9.857, 0.696, 15.126], [8.309, 0.262, 24.23], [7.724, 7.031, 14.895], [10.398, 8.573, 22.396], [8.433, 3.389, 24.444], [9.967, 4.463, 20.508], [8.822, -0.02, 17.443], [5.073, 9.471, 18.498], [2.591, 7.005, 23.527], [1.586, 8.937, 23.276], [3.238, 1.941, 16.699], [5.625, 5.482, 20.74], [6.073, 1.109, 14.62], [3.624, 8.415, 16.238], [4.734, 7.616, 17.655], [10.105, 5.656, 15.901], [5.208, 1.792, 17.482], [6.655, 3.383, 17.158], [5.933, 0.776, 20.357], [0.13, -0.188, 16.582], [0.925, 3.647, 19.124], [6.924, 4.692, 15.797], [4.098, 3.601, 15.788], [6.303, 2.67, 13.415], [3.99, 1.828, 21.314], [6.619, 5.826, 14.173], [2.487, 8.279, 18.872], [1.436, 6.678, 16.944], [0.427, 8.578, 16.257], [4.918, 6.093, 15.101], [2.221, 5.457, 15.143], [1.991, 0.381, 16.086], [7.178, 1.958, 15.898], [0.339, 4.758, 14.021], [6.171, 10.097, 15.942], [8.068, 4.61, 13.468], [0.637, 0.041, 18.536], [6.974, -0.064, 13.476]]}, "run_times": ["melt and quench of 2 cells with the learned potential PET-MAD, 64 runs (170 atoms): 2,291 to 6,774 s each on 4 vCPUs (AMD EPYC, Intel Xeon).", "r²SCAN relaxation, 128 runs (170 atoms): 118 to 1,296 s each on 16 vCPUs (AMD EPYC, Intel Xeon).", "HSE06 single point, 4 runs (170 atoms): 442 to 1,157 s each on 16 vCPUs (AMD EPYC)."]}